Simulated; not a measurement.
{"formula": "K2Na3H5", "space_group": "C2/m", "property": "effective masses", "method": {"name": "r²SCAN without spin–orbit coupling or phonons, as the bare bands' conductivity masses, averaged over each edge's carriers at 300 K", "program": "The DFT code and BoltzTraP2 26.3.1", "known_error": "In our tests against HSE06 with spin–orbit coupling, r²SCAN's mean masses were 8% off for the electrons of 12 semiconductors and 13% off for the holes of nine, which were mostly too light."}, "notes": ["A carrier's mass is the harmonic mean over directions.", "The distance to the next band is the least at one k-point, among the states within 0.1 eV of the edge.", "Coordinates of k are in the reciprocal axes of the conventional cell.", "The remaining notes are on the crystal's structure and ground state.", "The gap in r²SCAN is typically 20 to 30% too narrow, by our tests."], "structure": {"cell": {"a": 12.6, "b": 3.673, "c": 9.089, "beta": 124.65}, "sites": [["K", "4i", 0.1756, 0, 0.7667], ["Na", "2a", 0, 0, 0], ["Na", "4i", 0.3883, 0, 0.6263], ["H", "2d", 0, 0.5, 0.5], ["H", "4i", 0.1885, 0, 0.3161], ["H", "4i", 0.4139, 0, 0.0872]], "relaxed_in": "r²SCAN", "starting_structure": "a calculated one from the Alexandria database"}, "values": {"electron_mass_mₑ": 0.59, "electron_masses_by_direction_mₑ": {"at 10° from a": 0.35, "across that direction": 0.91}, "electron_density_of_states_mass_mₑ": 0.67, "effective_density_of_conduction_states_at_300_K_per_cm3": 1.4e+19, "conduction_bottom_at": "zone-boundary point k = (0, 0, 0.5)", "distance_to_the_next_conduction_band_eV": 1.01, "hole_mass_mₑ": 2.9, "hole_masses_by_direction_mₑ": {"along c": 1.6, "along b": 2.5, "normal to the bc plane": 36}, "hole_density_of_states_mass_mₑ": 4.9, "effective_density_of_valence_states_at_300_K_per_cm3": 2.8e+20, "valence_top_at": "near k = (0, 0.5, 0.5)", "distance_to_the_next_valence_band_eV": 0.36}, "ground_state": {"method": "r²SCAN", "program": "dft", "energy_above_hull_meV_per_atom": 19, "magnetic_order": "none"}, "run_times": {"this_property": ["r²SCAN single point with band energies (10 atoms, 60 k-points, bands at 88 k-points): 13 s on 4 vCPUs (Intel Xeon).", "r²SCAN single point with band energies, 4 runs (10 atoms, 60 k-points): from 6 s (bands at 287 k-points) to 10 s (bands at 262 k-points) on 16 vCPUs (Intel Xeon), summing to 29 s.", "BoltzTraP2, band interpolation and Boltzmann transport (10 atoms, 3 bands, 601 irreducible k-points): 6 s on 4 vCPUs (AMD EPYC).", "Together these used 9.0 vCPU-minutes."]}}